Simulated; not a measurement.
{"formula": "Y2Fe17N3", "space_group": "R-3m", "property": "magnetic moments under pressure", "method": {"name": "r²SCAN, from cells of slightly less and more volume with the shape and atoms relaxed, at 0 K", "program": "dft", "known_error": "In our tests of r²SCAN on three strongly magnetic metals, the net moment's fall with pressure was within 12% of the measured one in two of them, but three times too small in YFe₂, and in 29 crystals whose d ln m/d ln V was 1 or more, another meta-GGA found no magnetic order in half, and typically differed by a factor of two in the rest."}, "notes": ["The remaining notes are on the crystal's structure and ground state.", "r²SCAN can give a metal moments that are too large, or that the real one lacks, and can choose the wrong order.", "r²SCAN puts the magnetic metals Cr, Fe and Co too low in energy beside many of their compounds, so this crystal's energy above the hull may be too high."], "structure": {"cell": {"a": 8.686, "c": 12.593}, "sites": [["Y", "6c", 0, 0, 0.341], ["Fe", "6c", 0, 0, 0.0959], ["Fe", "9d", 0.5, 0, 0.5], ["Fe", "18f", 0.2829, 0, 0], ["Fe", "18h", 0.1625, 0.8375, 0.18], ["N", "9e", 0.5, 0, 0]], "relaxed_in": "r²SCAN", "starting_structure": "a calculated one from the Materials Cloud three-dimensional crystals database, as copied in the data set Massive Atomic Diversity"}, "values": {"log_moment_slope_with_log_volume": 0.65, "hydrostatic_bulk_modulus_GPa": 152}, "ground_state": {"method": "r²SCAN", "program": "dft", "energy_above_hull_meV_per_atom": 116, "magnetic_order": "ferromagnetic"}, "notes_on_the_results": {"notes": ["With 2% less and more volume (steps of 0.02 in ln V), and the shape and atoms relaxed, in the same magnetic order, the pressure changes by +3.18 and −2.90 GPa, which is a bulk modulus of 152 GPa. Each 1% of volume changes a by 0.37% and c by 0.26%.", "The integral of the spin density's size, which is 2.35 μB per atom, changes by −1.32% when squeezed and by +1.28% when stretched, so d ln m/d ln V is 0.65. The net moment changes by −0.516 and +0.487 μB per formula unit."]}, "run_times": {"this_property": ["r²SCAN relaxation in a fixed cell, 5 runs (22 atoms, 400 k-points, spin-polarised): from 37 s (3 steps) to 70 s (4 steps) on 16 vCPUs (AMD EPYC), summing to 4.6 min."]}}